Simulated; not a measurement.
{"title": "SiH₄(g) → SiH₃* + H*, at the two atoms of one dimer (bare Si and bare Si) on otherwise Cl-covered Si(001)-2×1", "sort": "dissociative adsorption", "process": "epitaxy on Si from the vapour, or its doping, pretreatment or contamination", "equation": "SiH₄(g) → SiH₃* + H*", "surface": "Cl-covered Si(001)-2×1: rows of dimers, eight to a cell. Each dangling bond bears Cl, except at the reacting site. The site is the two atoms of one dimer (Si and Si), which are bare. What it costs to uncover a site isn't counted. In the equation, * marks a group on the surface.", "molecules": ["silane"], "series": [{"series": "dissociative adsorption, as the cover of the other sites changes (reaction: SiH₄(g) → SiH₃* + H*; crystal: Si; face: (001)-2×1; at the two atoms of one dimer (bare Si and bare Si))", "what_changes": "the cover of the other sites", "here": "Cl"}, {"series": "dissociative adsorption, as the reaction changes (crystal: Si; face: (001)-2×1; cover of the other sites: Cl; at the two atoms of one dimer (bare Si and bare Si))", "what_changes": "the reaction", "here": "SiH₄(g) → SiH₃* + H*"}, {"series": "dissociative adsorption, as the crystal changes (reaction: SiH₄(g) → SiH₃* + H*; face: (001)-2×1; cover of the other sites: Cl; site: the two atoms of one dimer)", "what_changes": "the crystal", "here": "Si, at the two atoms of one dimer (bare Si and bare Si)"}], "method": {"slab": "The slab has 7 atomic layers, and was built at the bulk's r²SCAN+rVV10 lattice constants. Its lowest two layers are held, as is the underside's ending of H. The top's reconstruction and cover were chosen, and weren't tested against others. For this record DFT relaxed all but the 64 held atoms of the slab's 158 (Si₁₁₂H₃₂Cl₁₄), in a periodic cell of 15.37 by 15.37 Å at 90° (2.36 nm²) that is 27.5 Å high.", "dft": "Plane-wave PAW DFT in our DFT code, with a cutoff of 510 eV (around which the plane waves fade out), the single k-point (0.25, 0.25), Gaussian smearing of 0.02 eV and a dipole correction. Each gas is one molecule in a box, at the same cutoff. Structures were converged on r²SCAN+rVV10's own forces, to 0.03 eV/Å unless a doubt says otherwise, by our optimiser, in which a learned potential only chooses the next point. Each energy is then a single point with a search for lower electronic states, magnetic ones included. The values in HSE06-D3(BJ), rev-vdW-DF2 and RPBE are such single points on r²SCAN+rVV10's structures, and not those methods' own minima or saddles. RPBE has no dispersion term, so can put a state that dispersion binds, as it does a large adsorbed molecule, far too high.", "search": "Paths were searched with the potential PET-MAD (PET-MAD-S 1.6, learned from r²SCAN without spin), with D3(BJ) added. From 2 choices of reacting atoms it relaxed 97 poses with the bonds half made, tried to climb from 4 of them to saddles, and drove the bonds from 10 other starts, and found 10 paths, repeats included. 3 of the lowest paths were then tried in DFT. The record gives one that runs downhill from the gas if there is one, and otherwise the lowest, preferring those without side reactions. Each saddle has a negative curvature in DFT, and was followed down on both sides. A lower path, or another reaction altogether, may exist. Any barrier between the gas and the path's start wasn't searched for in DFT.", "clusters": "A value “on a cluster” is the slab's in HSE06-D3(BJ), plus the named method's less HSE06-D3(BJ)'s on H16Si10, which is cut from each structure around the reacting atoms, with H on its 12 cut bonds. A gas is its own cluster. Those runs are our DFT code's, all-electron and scalar-relativistic, with the functionals in x2c-TZVPPall with added diffuse functions, and with no counterpoise correction. CCSD(T) is on restricted Hartree–Fock orbitals, with a frozen core and frozen natural orbitals, in x2c-TZVPPall, and MP2 adds the step to x2c-QZVPPall with diffuse functions, without extrapolating. Whatever the cluster leaves out, such as most of a molecule's binding by dispersion, stays the hybrid's. As a test of the cut, the change from r²SCAN+rVV10 to HSE06-D3(BJ) in the barrier differs by 0.02 eV between cluster and slab, or 9% of that value.", "zero_point_terms": "They are harmonic, from the vibrations of 11 atoms at and around the reacting bonds, with all the others held. Each is for r²SCAN+rVV10's own states, and needn't suit a method whose value is between others.", "warnings": "The optimiser's points go through the program's interface for dynamics, which can warn of a trajectory's energy whenever the search jumps to an unrelated structure. A real change of electronic state at a given structure shows against its single point, and is then listed as a doubt."}, "known_errors": ["This sort of step missed our check against measurements. Against 3 measured activation energies of hydrides' and HCl's sticking on Si(001) and Ge(001), with zero-point terms added and the lowest of our mechanisms for each, r²SCAN+rVV10 was off by 0.33 eV on average (98% of their mean size), and too low in each. On the same structures the error was 0.26 eV (77%) in HSE06-D3(BJ), 0.21 eV (62%) in rev-vdW-DF2, 0.19 eV (57%) in RPBE. An apparent activation energy of sticking is only a rough measure of the saddle's energy from the gas.", "In 94 random steps of this kind, a second search with two to four times the tries found a path more than 0.1 eV lower, or one with no barrier, in 6, where barriers averaged 1.0 eV. Six slower ones hadn't ended, and neither search can find a mechanism that wasn't among its routes.", "On our structures, mostly of non-metals, VASP's single points repeated 133 of r²SCAN+rVV10's barriers to 0.008 eV on average (1% of their mean size), and 159 reaction energies to 0.012 eV (1%). A finer k-mesh moved such values by under 0.01 eV on average (under 1%), and by 0.17 eV at most.", "Energies are electronic ones, extrapolated to no smearing, with no zero-point, thermal or entropy terms and no spin–orbit coupling. They hold for this slab and coverage, and the slab's size wasn't varied for this case."], "reacting_bonds": {"site_and_mechanism": "SiH₃ goes to a surface Si atom and H to the other", "bonds_to_form": ["Si159–Si11", "H160–Si12"], "bonds_to_break": ["Si159–H160"]}, "outcome": "One saddle was found on the path.", "values": [{"quantity": "barrier", "definition": "The energy of the saddle less that of the path's start.", "eV": {"r²SCAN+rVV10": 0.23, "CCSD(T) on a cluster": 0.36, "HSE06-D3(BJ)": 0.25, "rev-vdW-DF2": 0.3, "RPBE": 0.26, "ωB97M-V on a cluster": 0.38}, "agreement": "The slab's 3 methods with dispersion span 0.07 eV, or 30% of r²SCAN+rVV10's value.", "zero_point_term_to_add_eV": {"r²SCAN+rVV10": -0.02}}, {"quantity": "saddle's energy from the gas", "definition": "The energy of the saddle less that of the reactants apart. It's negative where the saddle lies below the gas's level.", "eV": {"r²SCAN+rVV10": -0.32, "CCSD(T) on a cluster": -0.16, "HSE06-D3(BJ)": -0.43, "rev-vdW-DF2": -0.22, "RPBE": 0.24, "ωB97M-V on a cluster": -0.25}, "agreement": "The slab's 3 methods with dispersion agree on the sign, and span 0.21 eV, or 66% of r²SCAN+rVV10's value. RPBE, without dispersion, has the opposite sign to r²SCAN+rVV10.", "zero_point_term_to_add_eV": {"r²SCAN+rVV10": 0.03}}, {"quantity": "reverse barrier", "definition": "The energy of the saddle less that of the path's end.", "eV": {"r²SCAN+rVV10": 2.09, "CCSD(T) on a cluster": 2.24, "HSE06-D3(BJ)": 2.07, "rev-vdW-DF2": 1.96, "RPBE": 1.92, "ωB97M-V on a cluster": 2.18}, "agreement": "The slab's 3 methods with dispersion span 0.13 eV, or 6% of r²SCAN+rVV10's value.", "zero_point_term_to_add_eV": {"r²SCAN+rVV10": -0.04}}, {"quantity": "adsorption energy", "definition": "The energy of the path's start less that of the reactants apart. It's negative where the gas binds, before it reacts. Only places near the reacting sites were searched.", "eV": {"r²SCAN+rVV10": -0.55, "CCSD(T) on a cluster": -0.52, "HSE06-D3(BJ)": -0.68, "rev-vdW-DF2": -0.52, "RPBE": -0.02, "ωB97M-V on a cluster": -0.62}, "agreement": "The slab's 3 methods with dispersion agree on the sign, and span 0.16 eV, or 29% of r²SCAN+rVV10's value.", "zero_point_term_to_add_eV": {"r²SCAN+rVV10": 0.05}}, {"quantity": "reaction energy", "definition": "The energy of the path's end less that of the reactants apart. It's negative where the step releases energy. The product is the minimum in which this path ends, and may not be the lowest.", "eV": {"r²SCAN+rVV10": -2.41, "CCSD(T) on a cluster": -2.39, "HSE06-D3(BJ)": -2.5, "rev-vdW-DF2": -2.18, "RPBE": -1.68, "ωB97M-V on a cluster": -2.43}, "agreement": "The slab's 3 methods with dispersion agree on the sign, and span 0.32 eV, or 13% of r²SCAN+rVV10's value. RPBE, without dispersion, has the same sign as r²SCAN+rVV10.", "zero_point_term_to_add_eV": {"r²SCAN+rVV10": 0.07}}], "rate_constants": {"about": "log₁₀ of rates in s⁻¹ over one saddle at one site, by harmonic transition-state theory. Each takes its method's energies, and r²SCAN+rVV10's quantum vibrations of the atoms that the zero-point terms cover, with those under 50 cm⁻¹ raised to that. The spread is that of the methods with dispersion. It isn't the whole error, since tunnelling, other paths, anharmonic motion and the other atoms' entropy are left out. None is given where a barrier is too low for the theory, or from a molecule that the method binds by under 3kT. They haven't been checked against measurements, and aren't rates of growth or etching.", "tables": [{"of": "From the gas over the saddle. It's for a free site and an ideal gas at 1 Torr, and holds while adsorbed molecules mostly desorb again. None is given where they would mostly fill the site.", "rates": [{"celsius": 400, "log10_per_second": {"r²SCAN+rVV10": 4.6, "CCSD(T) on a cluster": 3.4, "HSE06-D3(BJ)": null, "rev-vdW-DF2": 3.9, "RPBE": 0.4, "ωB97M-V on a cluster": 4.0}}, {"celsius": 600, "log10_per_second": {"r²SCAN+rVV10": 4.2, "CCSD(T) on a cluster": 3.3, "HSE06-D3(BJ)": null, "rev-vdW-DF2": 3.7, "RPBE": 1.0, "ωB97M-V on a cluster": 3.8}}, {"celsius": 800, "log10_per_second": {"r²SCAN+rVV10": 4.0, "CCSD(T) on a cluster": 3.3, "HSE06-D3(BJ)": 4.5, "rev-vdW-DF2": 3.6, "RPBE": 1.4, "ωB97M-V on a cluster": 3.7}, "spread_in_decades": 1.2}, {"celsius": 1000, "log10_per_second": {"r²SCAN+rVV10": 3.9, "CCSD(T) on a cluster": 3.3, "HSE06-D3(BJ)": 4.3, "rev-vdW-DF2": 3.5, "RPBE": 1.7, "ωB97M-V on a cluster": 3.6}, "spread_in_decades": 1.0}]}, {"of": "From the path's start over the saddle. The molecule can desorb instead, so this doesn't rank gases by how readily they react.", "rates": [{"celsius": 400, "log10_per_second": {"r²SCAN+rVV10": 10.7, "CCSD(T) on a cluster": 9.7, "HSE06-D3(BJ)": 10.5, "rev-vdW-DF2": 10.1, "RPBE": null, "ωB97M-V on a cluster": 9.6}, "spread_in_decades": 1.1}, {"celsius": 600, "log10_per_second": {"r²SCAN+rVV10": 11.1, "CCSD(T) on a cluster": 10.3, "HSE06-D3(BJ)": 10.9, "rev-vdW-DF2": 10.6, "RPBE": null, "ωB97M-V on a cluster": 10.2}, "spread_in_decades": 0.9}, {"celsius": 800, "log10_per_second": {"r²SCAN+rVV10": 11.3, "CCSD(T) on a cluster": 10.7, "HSE06-D3(BJ)": 11.2, "rev-vdW-DF2": 10.9, "RPBE": null, "ωB97M-V on a cluster": 10.6}, "spread_in_decades": 0.7}, {"celsius": 1000, "log10_per_second": {"r²SCAN+rVV10": 11.4, "CCSD(T) on a cluster": 10.9, "HSE06-D3(BJ)": 11.4, "rev-vdW-DF2": 11.2, "RPBE": null, "ωB97M-V on a cluster": 10.9}, "spread_in_decades": 0.5}]}, {"of": "Backwards from the path's end over the saddle.", "rates": [{"celsius": 400, "log10_per_second": {"r²SCAN+rVV10": -2.7, "CCSD(T) on a cluster": -3.7, "HSE06-D3(BJ)": -2.5, "rev-vdW-DF2": -1.7, "RPBE": -1.4, "ωB97M-V on a cluster": -3.3}, "spread_in_decades": 2.0}, {"celsius": 600, "log10_per_second": {"r²SCAN+rVV10": 0.9, "CCSD(T) on a cluster": 0.1, "HSE06-D3(BJ)": 1.0, "rev-vdW-DF2": 1.6, "RPBE": 1.9, "ωB97M-V on a cluster": 0.4}, "spread_in_decades": 1.5}, {"celsius": 800, "log10_per_second": {"r²SCAN+rVV10": 3.1, "CCSD(T) on a cluster": 2.4, "HSE06-D3(BJ)": 3.2, "rev-vdW-DF2": 3.7, "RPBE": 3.9, "ωB97M-V on a cluster": 2.7}, "spread_in_decades": 1.3}, {"celsius": 1000, "log10_per_second": {"r²SCAN+rVV10": 4.7, "CCSD(T) on a cluster": 4.1, "HSE06-D3(BJ)": 4.7, "rev-vdW-DF2": 5.2, "RPBE": 5.3, "ωB97M-V on a cluster": 4.3}, "spread_in_decades": 1.1}]}]}, "notes": ["HSE06-D3(BJ)'s values, and those on a cluster that build on them, are less sure, since the program warned of the surface before the step and the saddle (dispersion reference change)."], "states": {"about": "All of these are r²SCAN+rVV10's, unless a key names another method. An atom's number is its place in the cell, and a bonded neighbour is any atom within about 1.3 times the sum of the covalent radii, which at a saddle can be a mere contact. Energies count from the surface before the step, with any arriving gas far away. An imaginary wavenumber is from DFT's curvature along a direction that the optimiser's model gave, so its size is a lower limit. Stiff vibrations are the harmonic ones above 1300 cm⁻¹, of the atoms around the reacting bonds alone. Bader's charges are left out where their basins were doubtful, and on a slab with covalent bonds between like atoms, where their signs can mislead. Löwdin's are on another scale, and are too positive by the electrons that their orbitals miss, as their mean shows. A slab's gap and edges are those of the whole thin slab at its k-points, surface states and underside included, so they aren't the material's own. Those points omit Γ, so they can overstate even the slab's gap, and serve only to compare states. Where a molecule has no bound empty level, its LUMO is a state of its box. The dipole is the whole cell's, and is positive where its positive end is on top.", "in_order": [{"state": "the surface before the step", "is": "a minimum", "bonded_neighbours_Å": {"Si11": "Si12 2.30, Si27 2.38, Si23 2.38", "Si12": "Si11 2.30, Si28 2.33, Si24 2.33"}, "loewdin_charges_e": {"Si11": -0.08, "Si12": 0.24, "mean of all atoms": 0.04}, "gap_eV": {"r²SCAN+rVV10": 1.18, "HSE06-D3(BJ)": 1.57}, "band_edges_from_the_vacuum_eV": {"r²SCAN+rVV10": {"highest_filled": -6.08, "lowest_empty": -4.9}, "HSE06-D3(BJ)": {"highest_filled": -6.34, "lowest_empty": -4.77}}, "dipole_e_Å": -1.12}, {"state": "the arriving gas", "is": "a molecule of SiH₄", "lengths_Å": {"Si159–H160": 1.48}, "stiff_vibrations_per_cm": [2237, 2242, 2243, 2244], "bonded_neighbours_Å": {"Si159": "H162 1.48, H161 1.48, H160 1.48, H163 1.48", "H160": "Si159 1.48"}, "loewdin_charges_e": {"Si159": 0.56, "H160": -0.08, "mean of all atoms": 0.05}, "homo_lumo_gap_eV": {"r²SCAN+rVV10": 8.81, "HSE06-D3(BJ)": 9.0}}, {"state": "the path's start", "is": "a minimum", "energy_eV": -0.55, "lengths_Å": {"Si159–Si11": 3.57, "H160–Si12": 1.76, "Si159–H160": 1.57}, "stiff_vibrations_per_cm": [1810, 2236, 2290, 2309], "bonded_neighbours_Å": {"Si11": "Si12 2.38, Si27 2.39, Si23 2.39", "Si12": "H160 1.76, Si28 2.35, Si24 2.35, Si11 2.38", "Si159": "H163 1.47, H162 1.47, H161 1.48, H160 1.57", "H160": "Si159 1.57, Si12 1.76"}, "loewdin_charges_e": {"Si11": -0.17, "Si12": 0.25, "Si159": 0.69, "H160": -0.08, "mean of all atoms": 0.04}, "gap_eV": {"r²SCAN+rVV10": 1.48, "HSE06-D3(BJ)": 1.89}, "dipole_e_Å": -0.75}, {"state": "the saddle", "is": "a saddle", "energy_eV": -0.32, "lengths_Å": {"Si159–Si11": 2.84, "H160–Si12": 1.58, "Si159–H160": 1.76}, "angles_deg": {"H160–Si159–Si11": 81, "Si159–H160–Si12": 114}, "imaginary_wavenumber_per_cm": 196, "stiff_vibrations_per_cm": [1777, 2157, 2232, 2274], "bonded_neighbours_Å": {"Si11": "Si27 2.38, Si23 2.38, Si12 2.38, Si159 2.84", "Si12": "H160 1.58, Si28 2.35, Si24 2.35, Si11 2.38, Si159 2.81", "Si159": "H163 1.48, H162 1.48, H161 1.49, H160 1.76, Si12 2.81, Si11 2.84", "H160": "Si12 1.58, Si159 1.76"}, "loewdin_charges_e": {"Si11": -0.17, "Si12": 0.22, "Si159": 0.66, "H160": -0.04, "mean of all atoms": 0.04}, "gap_eV": {"r²SCAN+rVV10": 1.48, "HSE06-D3(BJ)": 1.89}, "dipole_e_Å": -0.88}, {"state": "the path's end", "is": "a minimum", "energy_eV": -2.41, "lengths_Å": {"Si159–Si11": 2.36, "H160–Si12": 1.49, "Si159–H160": 3.92}, "stiff_vibrations_per_cm": [2183, 2213, 2246, 2254], "bonded_neighbours_Å": {"Si11": "Si159 2.36, Si23 2.37, Si27 2.37, Si12 2.42", "Si12": "H160 1.49, Si28 2.36, Si24 2.36, Si11 2.42", "Si159": "H163 1.48, H162 1.48, H161 1.48, Si11 2.36", "H160": "Si12 1.49"}, "loewdin_charges_e": {"Si11": 0.0, "Si12": 0.17, "Si159": 0.43, "H160": -0.02, "mean of all atoms": 0.04}, "gap_eV": {"r²SCAN+rVV10": 1.84, "HSE06-D3(BJ)": 2.31}, "dipole_e_Å": -1.01}]}, "structures": {"about": "Positions in Å of the reacting groups and the atoms that hold them, with the vacuum along +z. The slab is periodic in its plane, so two bonded atoms may be printed a cell apart. The minima and saddles are r²SCAN+rVV10's.", "the path's start": "Si11 8.20 7.69 15.29; Si12 10.51 7.69 14.73; Si23 7.80 5.86 13.80; Si24 11.42 5.75 13.74; Si27 7.80 9.52 13.80; Si28 11.42 9.62 13.74; Si159 10.84 7.68 17.69; H160 11.42 7.69 16.24; H161 12.10 7.68 18.46; H162 10.06 8.93 17.83; H163 10.06 6.44 17.82", "the saddle": "Si11 8.27 7.69 15.19; Si12 10.62 7.69 14.77; Si23 7.80 5.83 13.79; Si24 11.42 5.74 13.73; Si27 7.80 9.55 13.79; Si28 11.42 9.64 13.73; Si159 9.93 7.69 17.50; H160 11.18 7.69 16.25; H161 11.21 7.69 18.27; H162 9.27 8.97 17.79; H163 9.27 6.40 17.79", "the path's end": "Si11 8.38 7.69 15.07; Si12 10.80 7.69 15.01; Si23 7.79 5.79 13.79; Si24 11.42 5.78 13.77; Si27 7.79 9.59 13.79; Si28 11.42 9.59 13.77; Si159 7.54 7.67 17.28; H160 11.36 7.69 16.39; H161 8.71 7.63 18.20; H162 6.74 8.89 17.52; H163 6.69 6.47 17.48"}, "run_times": ["relaxations with the learned potential PET-MAD and D3(BJ) (158 atoms): 107 s on 8 vCPUs (AMD EPYC).", "search for the step's paths with the learned potential PET-MAD and D3(BJ) (163 atoms): 4,577 s on 16 vCPUs (AMD EPYC).", "r²SCAN+rVV10 relaxation in our DFT code, with the learned potential PET-MAD choosing the steps, 4 runs (158 to 163 atoms): 74 to 289 s each on 16 vCPUs (AMD EPYC).", "r²SCAN+rVV10 single point in our DFT code, with a search for lower electronic states, 7 runs (158 to 163 atoms): 153 to 232 s each on 16 vCPUs (AMD EPYC).", "r²SCAN+rVV10 relaxation of a molecule in our DFT code, with the learned potential PET-MAD choosing the steps (5 atoms): 19 s on 8 vCPUs (AMD EPYC).", "r²SCAN+rVV10 single point of a molecule in our DFT code, with a search for lower electronic states (5 atoms): 20 s on 8 vCPUs (AMD EPYC).", "r²SCAN+rVV10 search for saddles and their ends in our DFT code, with the learned potential PET-MAD choosing the steps (163 atoms): 1,172 s on 16 vCPUs (AMD EPYC).", "rev-vdW-DF2 single point of a molecule in our DFT code, with a search for lower electronic states (5 atoms): 10 s on 8 vCPUs (AMD EPYC).", "RPBE single point of a molecule in our DFT code, with a search for lower electronic states (5 atoms): 6 s on 8 vCPUs (AMD EPYC).", "HSE06-D3(BJ) single point of a molecule in our DFT code, with a search for lower electronic states (5 atoms): 15 s on 8 vCPUs (AMD EPYC).", "rev-vdW-DF2 single point in our DFT code, with a search for lower electronic states (158 atoms): 73 s on 16 vCPUs (AMD EPYC).", "RPBE single point in our DFT code, with a search for lower electronic states (158 atoms): 59 s on 16 vCPUs (AMD EPYC).", "HSE06-D3(BJ) single point in our DFT code, with a search for lower electronic states (158 atoms): 27 s on one H200.", "rev-vdW-DF2 single points on 3 structures in our DFT code, with a search for lower electronic states (163 atoms): 386 s on 16 vCPUs (AMD EPYC).", "RPBE single points on 3 structures in our DFT code, with a search for lower electronic states (163 atoms): 265 s on 16 vCPUs (AMD EPYC).", "HSE06-D3(BJ) single points on 3 structures in our DFT code, with a search for lower electronic states (163 atoms): 58 s on one H200.", "r²SCAN+rVV10 force constants by finite differences in our DFT code, 4 runs (158 to 163 atoms): 429 to 1,331 s each on 16 vCPUs (AMD EPYC).", "r²SCAN+rVV10 force constants by finite differences in our DFT code (5 atoms): 48 s on 8 vCPUs (AMD EPYC).", "single points of a molecule or a capped cluster in HSE06-D3(BJ), ωB97M-V, r²SCAN+rVV10, in a triple-zeta basis, in our DFT code, 5 runs (5 to 26 atoms): 3 to 54 s each on 8 vCPUs (AMD EPYC).", "CCSD(T) of a molecule or a capped cluster in a triple-zeta basis, with MP2 in a quadruple-zeta one, in our DFT code, 4 runs (21 to 26 atoms): 105 to 190 s each on 32 vCPUs (AMD EPYC).", "CCSD(T) of a molecule or a capped cluster in a triple-zeta basis, with MP2 in a quadruple-zeta one, in our DFT code (5 atoms): 4 s on 8 vCPUs (AMD EPYC)."]}